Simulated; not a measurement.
{"formula": "Y3Au3Zn8", "space_group": "C2/m", "property": "Mössbauer parameters", "of": {"nucleus": "197Au"}, "method": {"name": "r²SCAN", "program": "dft", "known_error": "Those of linear gold(I) were 11 to 38% too small, and those of square-planar gold(III) up to 1.9 mm/s off, most of all where the measured one is near zero."}, "notes": ["Spin–orbit coupling is left out, which can move the gradients at and beside Au. In our tests it moved some heavy elements' by next to nothing, and Bi's in Bi₂Se₃ by over half.", "Where the asymmetry is near 1, the signs and Vzz's axis say little.", "The line was fitted to shifts from −1.47 to +2.45 mm/s, so one outside that range may be further off."], "values": {"sites": {"Au1": {"isomer_shift_mm_per_s": null, "quadrupole_splitting_mm_per_s": 1.2, "Vzz_1e21_V_per_m2": 9.81, "asymmetry": 1.0}, "Au2": {"isomer_shift_mm_per_s": null, "quadrupole_splitting_mm_per_s": 2.24, "Vzz_1e21_V_per_m2": 18.4, "asymmetry": 0.99}}}, "structure": {"cell": {"a": 15.551, "b": 4.331, "c": 9.087, "beta": 124.17}, "sites": [["Y", "2a", 0, 0, 0], ["Y", "4i", 0.2966, 0, 0.3027], ["Au", "2c", 0, 0, 0.5], ["Au", "4i", 0.3431, 0, 0.98], ["Zn", "4i", 0.1361, 0, 0.4134], ["Zn", "4i", 0.1377, 0, 0.8483], ["Zn", "4i", 0.3369, 0, 0.6907], ["Zn", "4i", 0.4983, 0, 0.6851]], "relaxed_in": "r²SCAN", "starting_structure": "a calculated one from the Alexandria database"}, "ground_state": {"method": "r²SCAN", "program": "dft", "energy_above_hull_meV_per_atom": 4, "magnetic_order": "none"}, "notes_on_the_results": {"notes": ["The parameters are for atoms at rest. Velocities are for the γ ray of 77.3 keV. The splitting has the sign of eQVzz, for the ground level's tabulated quadrupole moment Q of +547 mb (Stone, IAEA, INDC(NDS)-0833, 2021). A site's number counts its element's sites in the structure's order.", "At Au1 the isomer shift comes out as +3.30 mm/s.", "At Au1 the asymmetry is so near 1 that the quadrupole splitting and Vzz have no sign.", "At Au2 the isomer shift comes out as +4.68 mm/s.", "At Au2 the asymmetry is so near 1 that the quadrupole splitting and Vzz have no sign.", "By Löwdin's projections in the DFT code, Au1's d orbitals hold 9.71 electrons, and dxy + dx²−y² − (dxz + dyz)/2 − dz² is +0.02, with z along the axis of Vzz; Au2's d orbitals hold 9.67 electrons, and dxy + dx²−y² − (dxz + dyz)/2 − dz² is +0.01, with z along the axis of Vzz. These counts move charge from anions to cations, so they compare only between sites with like neighbours, and to about 0.03 electron. A positive imbalance makes Vzz more positive, but uneven p orbitals, which aren't counted, often outweigh it.", "The isomer shift is against a source in Pt, from the density at the nucleus by a straight line that is fitted to the measured shifts of 12 sites. It misses those by nearly a fifth of their range, so the shift isn't given as a value."]}, "run_times": {"this_property": ["r²SCAN single point with electric field gradients (14 atoms, 768 k-points): 22 s on 16 vCPUs (Intel Xeon).", "r²SCAN single point with electric field gradients on a coarser k-mesh as a check (14 atoms, 400 k-points): 32 s on 4 vCPUs (Intel Xeon).", "r²SCAN single point (14 atoms, 400 k-points): 26 s on 16 vCPUs (AMD EPYC).", "Together these used 15 vCPU-minutes."]}}